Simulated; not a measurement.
{"formula": "K4Np3MoO12", "space_group": "Im-3m", "property": "relaxed structure and formation energy", "method": {"name": "r²SCAN", "program": "dft", "known_error": "On compounds of Pa to Cm in our tests, with or without rVV10, it missed over 50 measured formation enthalpies by 0.07 to 0.08 eV per atom and 147 volumes by 2.2% on average."}, "notes": ["A learned potential took the relaxation's first steps, and DFT finished it. No distortion of lower symmetry was looked for, except any that an order of spins or orbitals brings, so the crystal may be unstable against one.", "The values with spin–orbit coupling rest on a further run, with no atom moved and the spins started along c. All the others leave it out. With Pa to Cm we haven't tested the coupling's effect on the formation energy against measurement, and it can differ much between functionals and between programs.", "The hull is built from a list of measured and predicted phases of these elements, in the same method. Most of those were relaxed by a learned potential and then loosely by DFT, which in a few left the potential's cell as it was.", "In our tests the cohesive energies of 22 transition metals missed by 0.4 eV per atom on average, and a compound carries its elements' errors in proportion.", "In our tests the cohesive energies of Th to Cm missed by up to 1 eV per atom.", "A label such as O1 counts that element's sites, in the structure's order.", "The formation energy is relative to bcc K, α-Np, bcc Mo and O₂ molecules.", "Our list of phases has no other structure of this formula, so none was compared.", "A partly filled 5f shell has several states in r²SCAN, and a calculation can end in one that is up to 0.1 eV per atom above the lowest, with another gap and another ranking of the magnetic orders.", "The moments on neptunium are the spins alone, without the orbital moment, which opposes the spin and is usually as large or larger. The real moments on neptunium, and their order, may be quite different, or they may vanish.", "Neptunium has no stable isotope, so this crystal is radioactive.", "With spin–orbit coupling a gap in r²SCAN is usually too narrow, so it needn't be nearer the real one than the gap without.", "r²SCAN can choose the wrong magnetic order, or give one to a crystal that really has none."], "caution": "Some of these results are doubtful; see the notes after them.", "values": {"formation_energy_eV_per_atom": -2.778, "energy_above_hull_meV_per_atom": 80, "cohesive_energy_eV_per_atom": 5.59, "band_gap_eV": 0.82, "density_g_per_cm3": 6.39, "volume_Å3_per_atom": 15.01, "magnetic_order": "ferrimagnetic", "kind_of_order_is_decided_in_this_method": false, "net_moment_μB_per_formula_unit": 3.0, "formation_energy_with_spin_orbit_eV_per_atom": -2.797, "band_gap_with_spin_orbit_eV": 0.67, "dimensions_of_bonding": 3, "is_polar": false, "nearest_neighbours_Å": {"Mo–O": 1.94, "Np–O": 2.11, "K–O": 2.98}, "neighbours": {"K": "12 O (6 at 2.98 and 6 at 2.99 Å) [KO₁₂ cuboctahedron]", "Np": "6 O (4 at 2.11 and 2 at 2.27 Å) [NpO₆ octahedron]", "Mo": "6 O at 1.94 Å [MoO₆ octahedron]", "O1": "2 Np at 2.11 Å (180° apart) and 4 K at 2.98 Å", "O2": "1 Mo at 1.94 Å, 1 Np at 2.27 Å and 4 K at 2.99 Å"}, "shortest_distances_of_other_pairs_Å": {"K–Np": 3.65, "K–Mo": 3.65}, "lowest_mixture_of_other_formulas": [{"formula": "K2MoO4", "space_group": "C2/m", "share_of_atoms": 0.35, "formation_energy_eV_per_atom": -2.282, "structure_is_from": "the Materials Project"}, {"formula": "K2NpO4", "space_group": "I4/mmm", "share_of_atoms": 0.35, "formation_energy_eV_per_atom": -2.722, "structure_is_from": "the Materials Project"}, {"formula": "NpO2", "space_group": "Fm-3m", "share_of_atoms": 0.3, "formation_energy_eV_per_atom": -3.689, "structure_is_from": "the Materials Project"}], "energy_above_that_mixture_meV_per_atom": 80}, "structure": {"cell": {"a": 8.436}, "sites": [["K", "8c", 0.25, 0.25, 0.25], ["Np", "6b", 0, 0.5, 0.5], ["Mo", "2a", 0, 0, 0], ["O", "12d", 0.25, 0, 0.5], ["O", "12e", 0.2305, 0, 0]], "relaxed_in": "r²SCAN", "before_relaxation": {"source": "a calculated one from the Alexandria database", "space_group": "Im-3m", "cell": {"a": 8.482}, "sites": [["K", "8c", 0.25, 0.25, 0.25], ["Np", "6b", 0, 0.5, 0.5], ["Mo", "2a", 0, 0, 0], ["O", "12d", 0.25, 0, 0.5], ["O", "12e", 0.2584, 0, 0]]}}, "notes_on_the_results": {"notes": ["Through its 6 O, Np shares corners with 4 Np (Np–O–Np 180°) and 2 Mo. Through its 6 O, Mo shares corners with 6 Np. That count leaves out K.", "The magnetic order is undecided, since most of the net moment is that of Np spins, alone or in chains or layers, on which the other spins' couplings largely cancel, and no order was obtained that differs only in that these alternate.", "A distortion to a lower symmetry strains the crystal by up to 0.3% and shifts atoms by up to 0.08 Å, which is averaged out in the structure that is given. Before that averaging, 1/3 of Np has 6 O (4 at 2.19 and 2 at 2.25 Å), 1/3 has 6 O (2 at 2.04, 2 at 2.10 and 2 at 2.29 Å) and 1/3 has 6 O (2 at 2.03, 2 at 2.11 and 2 at 2.29 Å).", "Whether the band gap is direct is left open, since the calculated cell is nearly 4 copies of a smaller one, whose bands it folds together. r²SCAN puts the filled 5f levels of neptunium too high and the empty ones too low, so the real gap may be much wider than r²SCAN's, as it was by 1.5 to 2 eV in our tests of three dioxides."]}, "run_times": {"relaxation_and_ground_state": ["The learned potential PET-OMat, first guess at the structure, which DFT may not use (20 atoms): 10 s on 4 vCPUs (AMD EPYC).", "r²SCAN single point, 12 runs: from 15 s (20 atoms, 4×4×4 k-mesh, light settings) to 2.7 min (20 atoms, 32 k-points, spin-polarised) on 4 vCPUs (Intel Xeon), summing to 17 min.", "r²SCAN single point, 28 runs (spin-polarised): from 31 s to 9.5 min (both of those: 40 atoms, 32 k-points, light settings) on 16 vCPUs (Intel Xeon), summing to 88 min.", "r²SCAN relaxation, 11 runs (20 atoms, spin-polarised): from 37 s (5×5×5 k-mesh, 2 steps) to 12 min (4×4×4 k-mesh, 15 steps) on 16 vCPUs (Intel Xeon), summing to 36 min.", "r²SCAN relaxation, 3 runs (20 atoms, spin-polarised): from 8.8 min (5×5×5 k-mesh, 7 steps) to 18 min (5×5×5 k-mesh, 13 steps) on 32 vCPUs (Intel Xeon), summing to 37 min.", "r²SCAN relaxation, with its SCF unconverged, 3 runs (20 atoms, spin-polarised): from 2.0 min (5×5×5 k-mesh) to 6.8 min (288 k-points) on 16 vCPUs (Intel Xeon), summing to 12 min.", "r²SCAN single point with band energies, 3 runs (20 atoms, spin-polarised): from 57 s (48 k-points, bands at 15 k-points) to 3.5 min (5×5×5 k-mesh, bands at 41 k-points) on 16 vCPUs (Intel Xeon), summing to 7.6 min.", "r²SCAN+SOC single point with band energies, 2 runs (20 atoms, 48 k-points): 8.4 min (bands at 15 k-points) and 29 min (with a search for the band edges over many further k-points) on 16 vCPUs (Intel Xeon).", "Together these used 69 vCPU-hours."]}}